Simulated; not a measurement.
{"formula": "SrHI3O9", "space_group": "P2_1/c", "property": "the gap and the moments in a hybrid functional", "method": {"name": "a hybrid functional, starting from the crystal as relaxed in r²SCAN", "program": "dft", "settings": {"hybrid": "B3LYP"}, "run_in": "B3LYP", "as_run": ["The DFT code calculated the crystal as relaxed in r²SCAN, with no atom moved, in B3LYP, which has 20% exact exchange at every range, with parameters fitted to molecules."], "in_general": "Bands and any moments are made self-consistent in the hybrid from the ground state's magnetic order, with atoms held and without spin–orbit coupling. The less a crystal screens, the more exact exchange it needs. In our tests against 125 nonmagnetic solids' measured gaps, HSE06 was mostly nearer where PBE0 gave under 5 eV, which averaged 0.5 too wide. PBE0 was nearer above. Beyond 6.5 eV both fell short. The DFT code gives the levels and the moments, and our own scripts find the band edges among them."}, "notes": ["The DFT code calculated the crystal as relaxed in r²SCAN, with no atom moved, in B3LYP, which has 20% exact exchange at every range, with parameters fitted to molecules."], "structure": {"cell": {"a": 7.085, "b": 16.1, "c": 7.385, "beta": 93.13}, "sites": [["Sr", "4e", 0.2401, 0.0437, 0.376], ["H", "4e", 0.0545, 0.63, 0.8138], ["I", "4e", 0.1515, 0.2307, 0.0324], ["I", "4e", 0.2667, 0.5256, 0.3772], ["I", "4e", 0.3814, 0.6859, 0.8641], ["O", "4e", 0.1147, 0.5144, 0.1736], ["O", "4e", 0.1401, 0.1849, 0.259], ["O", "4e", 0.1528, 0.1628, 0.6152], ["O", "4e", 0.1764, 0.0547, 0.0191], ["O", "4e", 0.1785, 0.6114, 0.769], ["O", "4e", 0.2198, 0.7455, 0.4695], ["O", "4e", 0.4094, 0.2213, 0.0129], ["O", "4e", 0.4459, 0.615, 0.0454], ["O", "4e", 0.478, 0.0245, 0.8011]], "relaxed_in": "r²SCAN", "starting_structure": "a calculated one from the Open Quantum Materials Database"}, "values": {"band_gap_by_B3LYP_in_eV": 4.95}, "notes_on_the_results": {"notes": ["Band gap (B3LYP): 4.95 eV, direct, at the zone-boundary point k = (0.5, 0, 0). r²SCAN's own gap is 3.70 eV, and direct. Here k is in the reciprocal axes of the conventional cell."]}, "run_times": {"this_calculation": ["B3LYP single point with band energies (56 atoms, 8 k-points, bands at 4 k-points): 86 s on 32 vCPUs (AMD EPYC)."]}}